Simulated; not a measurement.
{"formula": "Bi2InTe4", "space_group": "R-3m", "property": "electric field gradients and quadrupole couplings", "method": {"name": "r²SCAN+rVV10", "program": "dft", "known_error": "In our tests on 74 crystals, 83 quadrupole couplings of various elements lay typically 10% from the measured ones, and within 25% four times in five, though small ones can be far off."}, "notes": ["The gradients are for atoms at rest. Vzz is the tensor's principal value of largest size. A coupling is the size of eQVzz/h, for the isotope's tabulated quadrupole moment Q (Stone, IAEA, INDC(NDS)-0833, 2021, and for Bi arXiv:2503.19488). A site's number counts its element's sites in the structure's order. The gradients are calculated with harder PAW data than usual, which can change the gradients at elements other than Bi by about a tenth.", "Spin–orbit coupling is left out, which can move the gradients at and beside Bi, In and Te. In our tests it moved some heavy elements' by next to nothing, and Bi's in Bi₂Se₃ by over half."], "caution": "Some of these results are doubtful; see the notes after them.", "structure": {"cell": {"a": 4.357, "c": 42.951}, "sites": [["Bi", "6c", 0, 0, 0.2432], ["In", "3a", 0, 0, 0], ["Te", "6c", 0, 0, 0.1306], ["Te", "6c", 0, 0, 0.3749]], "relaxed_in": "r²SCAN+rVV10", "starting_structure": "a calculated one from the Alexandria database"}, "values": {"sites": {"Bi": {"Vzz_1e21_V_per_m2": -1.04, "asymmetry": 0.0, "Vzz_axis": "along c", "isotope": "209Bi", "quadrupole_coupling_size_MHz": 10.6, "highest_NQR_line_MHz": 1.77}, "In": {"Vzz_1e21_V_per_m2": 0.21, "asymmetry": 0.0, "isotope": "115In", "quadrupole_coupling_size_MHz": 3.99, "highest_NQR_line_MHz": 0.665}, "Te1": {"Vzz_1e21_V_per_m2": -1.59, "asymmetry": 0.0}, "Te2": {"Vzz_1e21_V_per_m2": 6.97, "asymmetry": 0.0}}}, "ground_state": {"method": "r²SCAN+rVV10", "program": "dft", "energy_above_hull_meV_per_atom": 36, "magnetic_order": "none"}, "notes_on_the_results": {"notes": ["At Bi, a coarser mesh of k-points changes the gradient by 15%.", "By Löwdin's projections, Bi's p orbital along the axis of Vzz holds 0.88 electrons, and the two across it 0.88 each on average. These counts move charge from anions to cations, so they compare only between sites with like neighbours, and to about 0.03 electron. In our tests an imbalance of under 0.2 electron followed the gradient poorly.", "At In, Te1 and Te2, a coarser mesh of k-points may change the gradient by up to a quarter, or by 0.04 × 10²¹ V/m² where it is small.", "The remaining notes are on the crystal's structure and ground state.", "Spin–orbit coupling takes the ground state's density of states at the Fermi level from 0.47 to 0.60 per eV per atom."]}, "run_times": {"this_property": ["r²SCAN+rVV10 single point with electric field gradients, 2 runs (7 atoms, 800 eV cutoff): 37 s (968 k-points) and 49 s (2,000 k-points) on 16 vCPUs (AMD EPYC).", "r²SCAN+rVV10 single point (7 atoms, 432 k-points): 28 s on 4 vCPUs (AMD EPYC).", "Together these used 25 vCPU-minutes."]}}